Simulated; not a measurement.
{"material": "amorphous Co₅₉Fe₃₀Nb₁₁", "nominal_atomic_percent": {"Co": 59.0, "Fe": 30.0, "Nb": 11.0}, "how_its_cells_were_made": "The learned potential PET-OMat-S 1.0 cooled 4 melts of about 100 atoms (starting temperature 1800 to 1900 K) at 14 to 45 K/ps, with its pressure corrected to DFT's, to 45% of their starting temperature, and then to 300 K in a few ps. VASP, in r²SCAN at one k-point, with collinear spin from a ferromagnetic start, then relaxed each glass's atoms and volume at 0 K. So fast a quench leaves more disorder than a real glass has, and the composition may really crystallise or unmix.", "cell": "Number 1 of 3. One cell's values scatter about the glass's.", "atoms_in_the_cell": {"Co": 59, "Fe": 30, "Nb": 11}, "structure": {"method": "A learned potential's quench, relaxed in r²SCAN by VASP.", "cubic_cell_side_angstrom": 10.623, "positions_angstrom": {"Co": [[6.2, 1.79, 0.52], [6.86, 8.09, 1.76], [0.9, 4.0, 3.96], [10.31, 4.04, 8.65], [2.69, 6.64, 7.51], [3.19, 7.72, 3.7], [9.78, 7.83, 3.86], [7.99, 8.49, 10.4], [5.96, 5.37, 2.23], [5.59, 8.3, 5.68], [4.16, 4.56, 6.89], [2.14, 4.43, 10.19], [3.2, 9.13, 1.33], [1.08, 4.74, 1.61], [3.12, 7.0, 9.9], [8.9, 2.69, 6.89], [3.99, 6.45, 5.52], [0.09, 6.34, 7.4], [0.45, 10.29, 6.96], [7.45, 4.85, 4.54], [9.77, 4.35, 0.41], [0.26, 1.87, 5.29], [8.94, 6.04, 9.32], [10.03, 8.13, 9.02], [4.49, 7.23, 1.76], [9.89, 5.88, 5.11], [2.77, 0.16, 7.93], [5.26, 4.1, 4.62], [0.8, 6.22, 9.67], [4.97, 3.17, 2.15], [7.8, 5.67, 0.72], [1.27, 8.68, 0.03], [9.68, 10.13, 10.51], [0.88, 10.59, 9.27], [2.89, 0.49, 10.35], [4.03, 0.82, 1.71], [7.51, 0.46, 9.82], [9.06, 1.04, 3.29], [6.14, 5.92, 6.28], [9.54, 1.34, 8.67], [9.05, 1.73, 0.64], [1.84, 5.51, 5.6], [7.83, 7.23, 5.44], [9.66, 9.37, 2.08], [6.33, 9.3, 8.84], [2.47, 0.84, 5.7], [3.94, 2.71, 0.02], [9.13, 3.31, 4.52], [1.7, 1.74, 3.56], [6.46, 5.28, 8.53], [2.49, 3.19, 5.67], [1.03, 7.71, 5.57], [2.94, 10.29, 3.55], [5.52, 3.02, 8.74], [3.88, 5.07, 0.96], [8.73, 9.81, 8.24], [0.99, 6.37, 3.46], [0.92, 2.01, 7.53], [2.49, 2.94, 1.81]], "Fe": [[3.07, 2.51, 8.45], [9.6, 5.03, 2.84], [1.88, 4.49, 7.88], [6.1, 0.99, 2.86], [5.94, 4.22, 0.17], [6.72, 3.64, 6.72], [4.0, 2.04, 3.92], [4.98, 0.82, 9.23], [8.55, 5.2, 7.04], [7.16, 1.86, 4.92], [7.02, 1.18, 7.59], [10.44, 2.74, 2.27], [7.61, 7.46, 7.92], [4.14, 4.99, 9.13], [4.9, 7.34, 7.79], [5.09, 9.22, 3.01], [1.26, 8.57, 2.68], [9.04, 0.54, 5.97], [7.95, 6.62, 3.1], [0.1, 4.02, 6.28], [7.71, 10.49, 1.5], [3.8, 9.11, 9.33], [5.71, 6.84, 3.93], [5.22, 0.06, 4.92], [7.25, 9.67, 6.47], [2.15, 6.77, 1.36], [5.53, 9.79, 0.51], [4.91, 10.06, 7.23], [1.53, 8.46, 8.2], [9.59, 8.47, 6.35]], "Nb": [[3.03, 9.01, 5.92], [3.29, 5.0, 3.41], [7.72, 9.48, 4.03], [7.65, 3.22, 2.2], [0.79, 2.37, 10.28], [4.71, 2.01, 6.49], [5.81, 6.97, 10.28], [8.02, 3.28, 9.43], [10.0, 7.05, 1.09], [0.98, 0.34, 1.58], [0.32, 10.11, 4.41]]}}, "density": {"method": "The volume that VASP's r²SCAN gave after the learned potential's quench.", "known_error": "Against 31 measured amorphous metals it was 3% high on average, and its root-mean-square error in a change was 9%.", "g_per_cm3": 8.55}}